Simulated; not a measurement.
{"formula": "AuNbS2", "space_group": "P6_3/mmc", "property": "electric field gradients and quadrupole couplings", "method": {"name": "r²SCAN", "program": "dft", "known_error": "These runs use's own PAW data, which differ from the ground state's."}, "notes": ["The gradients are for atoms at rest. Vzz is the tensor's principal value of largest size. A coupling is the size of eQVzz/h, for the isotope's tabulated quadrupole moment Q (Stone, IAEA, INDC(NDS)-0833, 2021).", "Spin–orbit coupling is left out, which can move the gradients at and beside Au. In our tests it moved some heavy elements' by next to nothing, and Bi's in Bi₂Se₃ by over half."], "caution": "Some of these results are doubtful; see the notes after them.", "values": {"sites": {"Au": {"Vzz_1e21_V_per_m2": -40.7, "asymmetry": 0.0, "Vzz_axis": "along c (towards a neighbouring S)", "isotope": "197Au", "quadrupole_coupling_size_MHz": 538, "highest_NQR_line_MHz": 269}, "Nb": {"Vzz_1e21_V_per_m2": -5.95, "asymmetry": 0.0, "isotope": "93Nb", "quadrupole_coupling_size_MHz": 46.0, "highest_NQR_line_MHz": 7.67}, "S": {"Vzz_1e21_V_per_m2": 5.46, "asymmetry": 0.0, "isotope": "33S", "quadrupole_coupling_size_MHz": 9.16, "highest_NQR_line_MHz": 4.58}}}, "structure": {"cell": {"a": 3.353, "c": 15.433}, "sites": [["Au", "2a", 0, 0, 0], ["Nb", "2c", "1/3", "2/3", 0.25], ["S", "4e", 0, 0, 0.1503]], "relaxed_in": "r²SCAN", "starting_structure": "a calculated one from the Open Quantum Materials Database"}, "ground_state": {"method": "r²SCAN", "program": "dft", "energy_above_hull_meV_per_atom": 0, "magnetic_order": "none"}, "notes_on_the_results": {"notes": ["By Löwdin's projections in the DFT code, Au's d orbitals hold 9.68 electrons, and dxy + dx²−y² − (dxz + dyz)/2 − dz² is +0.24, with z along the axis of Vzz. These counts move charge from anions to cations, so they compare only between sites with like neighbours, and to about 0.03 electron. A positive imbalance makes Vzz more positive, but uneven p orbitals, which aren't counted, often outweigh it.", "The gradient at Au is less sure than the known error says. Those of linear gold(I) were 11 to 38% too small, and those of square-planar gold(III) up to 1.9 mm/s off, most of all where the measured one is near zero.", "At Nb and S, a coarser mesh of k-points may change the gradient by up to a quarter, or by 0.04 × 10²¹ V/m² where it is small.", "The remaining notes are on the crystal's structure and ground state.", "The ground state's bands, in r²SCAN, touch or overlap only slightly, and that functional can close a real gap."]}, "run_times": {"this_property": ["r²SCAN single point with electric field gradients (8 atoms, 3,456 k-points): 90 s on 4 vCPUs (Intel Xeon).", "r²SCAN single point with electric field gradients on a coarser k-mesh as a check (8 atoms, 1,805 k-points): 26 s on 4 vCPUs (Intel Xeon).", "r²SCAN single point (8 atoms, 900 k-points): 16 s on 4 vCPUs (AMD EPYC).", "Together these used 8.8 vCPU-minutes."]}}